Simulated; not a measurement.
{"material": "amorphous Si₅₇Mg₄₃ oxynitride with 27% N", "family": "silicate glasses and oxynitrides", "design": {"base": "Si", "second": "Mg", "second_percent": 43, "third": null, "third_percent": 0, "fourth": null, "fourth_percent": 0, "nitrogen": 27}, "nominal_atomic_percent": {"Mg": 18.04, "N": 15.67, "O": 42.37, "Si": 23.92}, "method": "One cell of this glass, which learned potentials quenched from the melt and DFT then relaxed. One cell's values scatter about the glass's. Springs kept the hot anions from pairing. So fast a quench leaves more disorder than a real glass has, and the composition may really crystallise or unmix. VASP then calculated the cells in r²SCAN+rVV10 at one k-point, without spin. A cell counts as relaxed if no force is over 0.15 eV/Å. A learned potential proposes how the ions follow a strain or a field, and directions in which it slides are pinned. That can leave one cell's modulus a fifth too high. The moduli are Voigt's averages, an upper bound. Neighbours are counted within 1.32 times the cation's usual distance to its three nearest anions, and their means are over the cations. The mean bond length averages each kind of bond's median. The formation energy is from the elements' crystals and molecules, whose runs had their own cutoff and k-meshes, with no correction. The electrons' responses are plain r²SCAN's. The spectrum is of independent electrons on a finer mesh, with the empty bands raised by HSE06's shift. Tauc's line is fitted where α is 30,000 to 200,000 per cm, and no gap is given where it ends well below the cells' lowest transitions. The index is at 633 nm, from ε∞ in a finite field, with that spectrum's dispersion.", "check_against_measurements": {"summary": "Against measurements on dense films and bulk glasses of oxides and oxynitrides, this method's mean error, and its root-mean-square error in a change, were: density 1% low and 5% (45 cases); Young's modulus 18% low and 21% (29 cases); index 1% high and 3% (34 cases); dielectric constant κ 3% low and 37% (76 cases); Tauc gap 13% low and 23% (31 cases, and 1 with no value). Over amorphous materials of all sorts, they were 1% high and 2% for 50 bond lengths, and 1% high and 13% for 53 coordination numbers. No formation energy or thermal conductivity was compared.", "properties": {"density": {"bar": "met", "least_change_taken_as_resolved": "12%"}, "Young's modulus": {"bar": "missed, with an error in a change of 21% (23% among films), against a bar of 11% and 64% for predicting no change", "least_change_taken_as_resolved": "26%"}, "refractive index": {"bar": "missed, with an error in a change of 4.1% among films, against a bar of 3.5% and 19% for predicting no change", "least_change_taken_as_resolved": "7%"}, "dielectric constant κ": {"bar": "missed, with an error in a change of 37% (45% among films), against a bar of 15% and 90% for predicting no change", "least_change_taken_as_resolved": "45%"}, "Tauc gap": {"bar": "missed, with an error in a change of 23%, against a bar of 9% and 39% for predicting no change", "least_change_taken_as_resolved": "26%"}, "mean bond length": {"bar": "missed, with an error in a change of 2.7% among films, against a bar of 2% and 22% for predicting no change", "least_change_taken_as_resolved": "4%"}, "mean coordination number": {"bar": "missed, with an error in a change of 13% (15% among films), against a bar of 10% and 69% for predicting no change", "least_change_taken_as_resolved": "17%"}}}, "atoms_in_the_cell": {"Mg": 19, "N": 16, "O": 45, "Si": 25}, "density_g_per_cm3": 2.871, "youngs_modulus_gpa": 131.106, "mean_coordination": 4.318, "mean_bond_length_angstrom": 1.853, "formation_energy_ev_per_atom": -2.477, "bulk_modulus_gpa": 94.99, "shear_modulus_gpa": 51.618, "failures": [], "structure_from_the_learned_potential": {"cubic_cell_side_angstrom": 10.703, "positions_angstrom": {"Mg": [[5.703, 3.481, 3.863], [8.681, 4.552, 2.89], [2.394, 4.247, 7.971], [7.292, 10.495, 8.743], [5.163, 8.551, 10.11], [8.911, 10.239, 3.925], [6.372, 0.883, 6.001], [9.905, 4.9, 6.69], [0.889, 4.28, 4.019], [2.804, 6.413, 4.894], [5.669, 8.107, 7.165], [6.834, 6.984, 4.275], [2.601, 9.399, 4.677], [3.287, 1.934, 3.049], [8.104, 2.423, 1.035], [6.57, 6.165, 0.891], [2.558, 7.438, 7.879], [1.804, 0.704, 6.653], [10.3, 9.386, 8.883]], "N": [[7.181, 2.879, 5.293], [9.65, 9.902, 0.095], [0.953, 1.049, 10.552], [5.58, 4.767, 10.262], [8.328, 8.727, 8.27], [4.507, 3.553, 2.063], [7.553, 7.864, 0.249], [9.687, 6.94, 6.477], [5.336, 2.382, 7.151], [8.326, 0.943, 7.385], [3.636, 0.762, 0.554], [6.108, 7.108, 8.945], [6.058, 5.024, 7.274], [9.714, 1.23, 4.95], [5.845, 8.254, 3.043], [10.583, 5.291, 2.459]], "O": [[8.111, 3.543, 7.778], [7.092, 4.268, 1.601], [4.455, 6.272, 1.833], [10.549, 0.35, 2.497], [1.752, 7.906, 6.013], [0.047, 7.619, 4.068], [3.997, 8.77, 1.156], [4.3, 2.277, 4.666], [3.139, 0.548, 8.628], [3.89, 8.766, 8.518], [5.738, 0.198, 2.059], [9.888, 7.918, 1.74], [2.264, 4.761, 1.043], [3.657, 5.757, 8.524], [0.419, 6.155, 10.647], [2.494, 2.514, 6.758], [7.154, 7.851, 5.949], [0.714, 7.771, 8.72], [8.359, 1.817, 9.947], [6.922, 10.527, 4.359], [3.161, 10.612, 3.028], [9.013, 6.309, 9.166], [2.172, 2.829, 9.536], [10.385, 2.587, 8.547], [1.006, 5.57, 5.495], [3.759, 4.472, 6.055], [3.142, 7.856, 3.557], [5.688, 10.194, 7.434], [8.401, 6.43, 3.307], [9.653, 3.942, 4.888], [0.574, 5.137, 8.211], [1.569, 9.625, 1.11], [9.155, 9.531, 5.791], [4.386, 6.976, 6.109], [6.098, 2.15, 0.461], [0.159, 10.698, 7.428], [3.363, 10.25, 6.313], [8.027, 9.632, 2.294], [8.568, 2.569, 2.958], [5.757, 5.354, 4.547], [5.919, 10.393, 10.153], [1.315, 2.381, 3.488], [2.749, 5.002, 3.547], [1.229, 0.056, 4.834], [10.678, 3.592, 0.36]], "Si": [[4.345, 7.786, 2.514], [2.589, 1.245, 9.99], [5.055, 5.503, 6.011], [8.708, 2.629, 4.612], [5.299, 5.576, 8.814], [8.772, 2.196, 8.458], [3.049, 10.1, 1.529], [9.946, 6.819, 2.899], [9.581, 0.29, 6.475], [3.471, 4.903, 2.132], [7.784, 7.441, 9.297], [8.579, 8.172, 6.647], [0.386, 7.093, 5.6], [5.668, 3.716, 0.814], [0.243, 10.573, 0.905], [3.995, 2.785, 6.188], [6.49, 9.79, 2.988], [0.535, 2.588, 9.926], [0.46, 1.078, 3.892], [5.377, 0.695, 0.566], [8.738, 8.797, 1.002], [0.652, 4.993, 0.999], [4.074, 10.191, 7.742], [6.666, 3.432, 6.896], [10.678, 6.37, 9.106]]}}, "structure_relaxed_by_dft": {"cubic_cell_side_angstrom": 10.683, "positions_angstrom": {"Mg": [[5.711, 3.459, 3.847], [8.674, 4.548, 2.881], [2.386, 4.252, 7.926], [7.29, 10.47, 8.734], [5.133, 8.522, 10.09], [8.898, 10.218, 3.923], [6.351, 0.883, 5.987], [9.9, 4.879, 6.681], [0.898, 4.265, 4.025], [2.794, 6.395, 4.884], [5.652, 8.097, 7.14], [6.819, 6.968, 4.262], [2.589, 9.373, 4.668], [3.268, 1.937, 3.064], [8.092, 2.415, 1.042], [6.554, 6.136, 0.864], [2.543, 7.429, 7.882], [1.803, 0.694, 6.647], [10.279, 9.377, 8.876]], "N": [[7.166, 2.87, 5.291], [9.601, 9.895, 0.097], [0.944, 1.058, 10.528], [5.569, 4.751, 10.233], [8.318, 8.706, 8.26], [4.503, 3.527, 2.055], [7.539, 7.833, 0.26], [9.663, 6.914, 6.474], [5.32, 2.383, 7.144], [8.311, 0.943, 7.378], [3.632, 0.751, 0.536], [6.093, 7.098, 8.922], [6.047, 5.021, 7.254], [9.699, 1.226, 4.949], [5.801, 8.257, 3.071], [10.577, 5.288, 2.456]], "O": [[8.092, 3.543, 7.77], [7.086, 4.251, 1.591], [4.451, 6.255, 1.837], [10.523, 0.343, 2.496], [1.755, 7.89, 6.019], [0.062, 7.606, 4.074], [3.982, 8.752, 1.153], [4.302, 2.27, 4.655], [3.125, 0.558, 8.591], [3.876, 8.756, 8.494], [5.732, 0.212, 2.062], [9.888, 7.922, 1.745], [2.273, 4.749, 1.036], [3.643, 5.758, 8.498], [0.435, 6.163, 10.631], [2.47, 2.512, 6.723], [7.139, 7.832, 5.936], [0.71, 7.771, 8.708], [8.381, 1.833, 9.94], [6.914, 10.523, 4.365], [3.139, 10.6, 3.021], [8.995, 6.29, 9.161], [2.174, 2.835, 9.504], [10.378, 2.596, 8.497], [1.014, 5.553, 5.503], [3.747, 4.468, 6.05], [3.096, 7.828, 3.535], [5.688, 10.176, 7.42], [8.395, 6.425, 3.307], [9.648, 3.932, 4.891], [0.579, 5.132, 8.202], [1.556, 9.609, 1.083], [9.145, 9.507, 5.786], [4.384, 6.971, 6.077], [6.096, 2.134, 0.441], [0.161, 10.678, 7.428], [3.377, 10.242, 6.28], [8.001, 9.593, 2.312], [8.557, 2.562, 2.957], [5.748, 5.333, 4.523], [5.917, 10.349, 10.138], [1.308, 2.377, 3.483], [2.753, 4.974, 3.549], [1.218, 0.042, 4.835], [10.657, 3.602, 0.343]], "Si": [[4.319, 7.771, 2.513], [2.581, 1.249, 9.963], [5.048, 5.495, 5.989], [8.692, 2.624, 4.615], [5.286, 5.566, 8.795], [8.762, 2.199, 8.439], [3.031, 10.084, 1.517], [9.941, 6.816, 2.897], [9.566, 0.289, 6.469], [3.476, 4.882, 2.131], [7.767, 7.427, 9.286], [8.561, 8.153, 6.641], [0.384, 7.078, 5.609], [5.657, 3.697, 0.801], [0.225, 10.555, 0.897], [3.982, 2.779, 6.174], [6.468, 9.779, 3.0], [0.531, 2.594, 9.889], [0.456, 1.07, 3.889], [5.37, 0.683, 0.558], [8.715, 8.777, 1.009], [0.662, 4.991, 0.994], [4.072, 10.18, 7.718], [6.651, 3.433, 6.885], [10.657, 6.367, 9.093]]}}, "run_times": ["melt and quench on the learned potential PET-MAD-S 1.6 (with VASP's single points, to correct its pressure), 6 runs (100 to 105 atoms): 5,631 to 5,945 s each on 4 vCPUs (AMD EPYC).", "r²SCAN+rVV10 relaxation in VASP, 6 runs (100 to 105 atoms): 219 to 577 s each on 16 vCPUs (AMD EPYC).", "r²SCAN response to a field in VASP, 4 runs (100 to 105 atoms): 752 to 1,013 s each on 16 vCPUs (AMD EPYC).", "r²SCAN+rVV10 force constants in VASP, 4 runs (100 to 105 atoms): 408 to 471 s each on 16 vCPUs (AMD EPYC).", "r²SCAN+rVV10 elastic constants in VASP, 6 runs (100 to 105 atoms): 561 to 1,018 s each on 16 vCPUs (AMD EPYC, Intel Xeon).", "HSE06 levels in VASP, 4 runs (100 to 105 atoms): 78 to 95 s each on 16 vCPUs (AMD EPYC, Intel Xeon).", "r²SCAN optical spectrum in VASP, 4 runs (100 to 105 atoms): 375 to 536 s each on 16 vCPUs (AMD EPYC)."]}